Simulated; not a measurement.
{"material": "amorphous As₂₄Se₃₉Te₃₇", "nominal_atomic_percent": {"As": 24.0, "Se": 39.0, "Te": 37.0}, "how_its_cells_were_made": "A learned potential (a NEP) cooled 6 melts of about 100 atoms (starting temperature 1200 K) at 0.7 K/ps, under 0.3 GPa, and another, PET-MAD, annealed them. VASP, in r²SCAN+rVV10 without spin, then relaxed each glass's atoms and volume at 0 K. The melts were cooled under a load, which was chosen to bring six trial glasses near their measured densities. So fast a quench leaves more disorder than a real glass has, and the composition may really crystallise or unmix.", "cell": "Number 4 of 6. One cell's values scatter about the glass's.", "atoms_in_the_cell": {"As": 24, "Se": 39, "Te": 37}, "structure": {"method": "A learned potential's quench, last relaxed in r²SCAN+rVV10 by our DFT code.", "cubic_cell_side_angstrom": 14.67, "positions_angstrom": {"As": [[4.31, 11.83, 13.97], [8.8, 13.33, 13.66], [6.25, 14.52, 5.79], [11.44, 8.73, 12.27], [2.46, 5.08, 3.35], [12.33, 7.37, 3.6], [5.25, 10.77, 5.57], [9.45, 12.96, 9.57], [13.17, 1.78, 1.21], [12.76, 13.56, 4.14], [10.11, 5.34, 4.96], [5.27, 2.03, 8.63], [13.48, 12.43, 7.41], [1.6, 1.15, 1.13], [0.22, 5.11, 0.0], [8.87, 6.42, 13.52], [7.38, 3.26, 5.25], [4.11, 4.48, 6.01], [12.53, 12.92, 10.96], [4.81, 2.15, 12.38], [8.09, 9.88, 13.21], [13.43, 9.17, 8.74], [5.11, 11.67, 10.62], [10.57, 6.68, 8.34]], "Se": [[7.75, 8.08, 0.15], [4.84, 4.45, 13.21], [10.9, 2.13, 0.47], [0.73, 3.53, 3.97], [2.45, 4.91, 0.96], [2.83, 1.96, 10.88], [5.48, 4.35, 8.06], [2.91, 6.49, 6.53], [0.03, 2.89, 13.51], [6.92, 11.79, 7.0], [3.82, 2.06, 0.98], [10.06, 6.83, 3.07], [8.97, 7.41, 10.07], [12.41, 5.83, 5.48], [11.1, 11.24, 9.96], [2.98, 11.61, 9.48], [14.17, 14.33, 6.09], [4.77, 10.02, 12.34], [11.32, 8.85, 7.53], [2.12, 14.18, 2.77], [12.88, 1.23, 3.59], [8.62, 4.56, 0.42], [3.44, 6.41, 10.53], [1.82, 11.78, 14.01], [3.3, 13.86, 8.82], [7.22, 0.87, 7.73], [8.84, 6.49, 6.67], [6.51, 2.13, 10.7], [10.41, 10.41, 13.67], [0.49, 8.79, 7.13], [5.52, 12.28, 3.65], [5.56, 1.92, 4.56], [11.16, 14.66, 9.86], [7.91, 13.11, 11.41], [7.42, 11.62, 0.09], [14.45, 12.98, 9.55], [6.85, 5.32, 4.0], [3.73, 8.52, 9.59], [4.67, 13.46, 12.25]], "Te": [[13.68, 9.99, 12.81], [0.77, 7.98, 11.98], [1.15, 3.75, 11.32], [8.58, 14.65, 3.03], [10.9, 12.74, 1.81], [9.4, 2.5, 3.69], [11.41, 2.87, 7.22], [3.54, 10.92, 2.78], [2.53, 8.77, 14.41], [3.72, 13.78, 6.31], [13.51, 4.41, 2.14], [6.63, 8.72, 4.53], [13.61, 2.89, 8.89], [0.74, 4.88, 7.88], [1.29, 14.33, 13.54], [2.11, 2.79, 6.56], [12.48, 10.39, 1.93], [9.86, 13.97, 5.52], [7.71, 9.33, 8.91], [10.97, 1.09, 12.77], [0.87, 11.24, 6.32], [0.11, 12.38, 2.44], [1.41, 7.44, 3.87], [5.02, 8.66, 2.2], [5.02, 14.42, 1.08], [10.95, 3.71, 11.55], [13.56, 6.87, 9.95], [12.09, 9.83, 4.66], [13.32, 13.6, 0.22], [9.17, 11.32, 5.7], [11.46, 6.76, 14.07], [6.36, 4.75, 1.55], [5.82, 5.95, 11.46], [0.39, 7.99, 1.34], [7.4, 0.77, 0.01], [9.53, 3.55, 9.29], [5.45, 8.11, 7.71]]}}, "density": {"method": "The volume that VASP's r²SCAN+rVV10 gave after the learned potential's quench.", "known_error": "It was about 4% under the measured density in 32 chalcogenide glasses and films.", "g_per_cm3": 5.05}, "thermal_conductivity": {"method": "Calculated by the harmonic theory of Allen and Feldman, in r²SCAN+rVV10 without spin, by our plane-wave PAW DFT code. That relaxed the cell's atoms again at its volume, to 0.003 eV/Å, and found its force constants by perturbation theory, at 300 eV and Γ. They were interpolated to 4×4×4 wavevectors, with the long-ranged forces of the Born charges. A mode's diffusivity sums its couplings to the others by the heat flux, and we gave that sum's delta function a Gaussian's standard deviation of 0.31 meV, which is four spacings of the lower half of the modes. The modes have Bose–Einstein statistics, and the structure is frozen at every temperature. Anharmonicity, the long free paths of sound waves, any electrons' heat and a film's interfaces are left out.", "known_error": "It usually reads low, and it failed its check on changes. For about 35 chalcogenide glasses and films at room temperature, it gave a median of about 0.75 of the measured value, and 0.6 to 1.15 for eight in ten. Most bulk selenides read about 0.7, as did Ge₂Sb₂Te₅, the best-measured film, while one laboratory's films and two Te-rich glasses mostly read high. It followed the changes among bulk Ge–Ga–Se glasses, but among like tellurides it did worse than assuming none. Other temperatures are unchecked, and many such glasses soften or crystallise below 600 K.", "at_300_k_w_per_m_k": 0.138, "along_x_y_and_z_at_300_k_w_per_m_k": [0.137, 0.135, 0.141], "by_temperature_w_per_m_k": {"100 K": 0.128, "150 K": 0.134, "200 K": 0.136, "250 K": 0.137, "300 K": 0.138, "400 K": 0.138, "500 K": 0.138, "600 K": 0.139}}, "dielectric_response": {"method": "Perturbation theory in r²SCAN+rVV10 by our DFT code, on one shifted k-point, with the ions' part from the harmonic modes at Γ. One soft mode can dominate that part in a cell.", "known_error": "These weren't checked against measurements, and defect levels in a quenched cell's gap can inflate them. In 99 chalcogenide cells the electronic constant was a median 6% above that of a method in VASP, and the static one 9%. In this cell, the program warned that the k-points may be too few for this response.", "electronic_dielectric_constant": 13.3, "static_dielectric_constant": 26.7, "mean_born_charges_e": {"As": 2.12, "Se": -1.27, "Te": -0.04}}, "run_times": ["r²SCAN+rVV10 relaxation, perturbation theory with a field and Allen–Feldman sums in our DFT code (100 atoms): 1,357 s on 16 vCPUs (AMD EPYC)."]}